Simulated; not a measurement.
{"formula": "La3AlO6", "space_group": "Cmc2_1", "property": "point defect", "of": {"defect": "Mg on La's site", "site": ["La", "8b", 0.1929, 0.3924, 0.0357]}, "method": {"name": "HSE06 supercell at one k-point, with the atoms held where r²SCAN left them after a search in PBEsol, and corrected for its size", "program": "VASP 6.6.1, with our DFT code for the band gap and the permittivities, and pydefect 0.10.1 for the correction", "known_error": "Only two deep acceptors' levels were checked, which were 0.06 and 0.13 eV deeper than measured."}, "notes": ["This Mg has no valence electron left to give once the defect's charge is −1, so at +1 the further holes are on the host's atoms. Only the nearest neighbours are listed, so longer bonds may be left out.", "The remaining notes are on the crystal's structure and ground state.", "The gap in r²SCAN is typically 20 to 30% too narrow, by our tests."], "caution": "Some of these results are doubtful; see the notes after them.", "structure": {"cell": {"a": 9.367, "b": 11.782, "c": 5.637}, "sites": [["La", "4a", 0, 0.1062, 0], ["La", "8b", 0.1929, 0.3924, 0.0357], ["Al", "4a", 0, 0.307, 0.5763], ["O", "4a", 0, 0.2875, 0.2642], ["O", "4a", 0, 0.4487, 0.6876], ["O", "8b", 0.147, 0.2418, 0.726], ["O", "8b", 0.159, 0.0107, 0.2715]], "relaxed_in": "r²SCAN", "starting_structure": "a calculated one from the Materials Project"}, "values": {"host_band_gap_eV": 5.8, "stable_charges": [1, -1], "further_charges_may_be_stable": true, "transition_levels": [{"charges": "+1/-1", "above_valence_band_eV": 1.48, "below_conduction_band_eV": 4.32}]}, "ground_state": {"method": "r²SCAN", "program": "our DFT code", "energy_above_hull_meV_per_atom": 23, "magnetic_order": "none"}, "notes_on_the_results": {"notes": ["Charges from +3 to −1 were calculated, in a supercell of 80 atoms whose images lie 10.9 Å apart. There, at one mean-value k-point, away from Γ, VASP relaxed 16 defect structures with PBEsol, and then, with r²SCAN, the best at each charge that the defect held. A relaxation stops, often at its first step in the second functional, once it is predicted to gain under 4 meV more in the first or 8 meV in the second, and that gain is counted. One that runs out of steps may have up to 50 meV left. The size correction (after Kumagai and Oba) uses a static permittivity of 16.1 to 18.8 by axis. Of two sites it is on the one that is lowest at a charge of −1, by 0.62 eV in PBEsol. Its other charges were started only there, and on another site its levels may differ.", "VASP then ran HSE06 on four of the defect's structures and on the perfect cell, with the atoms held. Those are the states that were stable in r²SCAN or might become so, and the hybrid hasn't tested any other charge. The valence-band top is the perfect cell's highest level, moved by r²SCAN's step from its k-point to the true top, and the gap of 5.8 eV is HSE06's by our DFT code.", "A charge of +2 isn't counted, since in r²SCAN the last carrier at +2 lies on the host, and is repelled by the defect.", "As the Fermi level rises through the gap, the defect's charge seems to go from +2 to +1, then −1. (+2/+1) isn't settled, and came out 0.29 eV above the valence-band top and 5.51 eV below the conduction-band bottom. (+1/−1) lies 1.48 eV above the valence-band top and 4.32 eV below the conduction-band bottom. It takes more than one electron at once (negative U), and there the charge 0 lies 0.37 eV higher.", "Counting from the valence-band top, the study from r²SCAN's energies, in the same gap, has (+2/+1) at 0.56 eV; (+1/−1) at 1.35 eV. Not all of that study's levels are settled.", "At a charge of −1, it has 5 O at 2.01 to 2.70 Å, where La had 7 O at 2.33 to 2.75 Å (of which 2 O are now 3.36 to 3.66 Å away), and lies 0.6 Å off the site. At a charge of +1, it has 5 O at 1.97 to 2.31 Å, where La had 7 O at 2.33 to 2.75 Å (of which 2 O are now 3.37 to 3.62 Å away), and lies 0.7 Å off the site, and one O atom has moved 1.0 Å towards the defect's site, and two O have formed a bond of 1.51 Å. At a charge of +2, with one unpaired electron and 82% of the atoms' spin on two O, it has 5 O at 1.95 to 2.30 Å, where La had 7 O at 2.33 to 2.75 Å (of which 2 O are now 3.33 to 3.62 Å away), and lies 0.8 Å off the site, and one O atom has moved 1.0 Å towards the defect's site, and two O have formed a bond of 1.41 Å.", "At a charge of +2, HSE06 leaves a force of 2.5 eV/Å, net of any in the perfect cell, on an atom, so that state might gain up to some tenths of an eV by relaxing.", "Much of the conduction-band bottom lies on La, whose 4f levels r²SCAN misplaces, so the defect's levels are less sure than usual. That near the valence-band top, and at so high a charge, (+2/+1) may not lie in the gap at all, given the error of the correction for the cell's size.", "HSE06 often makes so wide a gap too narrow, by a few tenths of an eV or, in the widest, by over 2 eV, so levels may lie further from one edge or both than is given, and one just inside the true gap may be missed."]}, "run_times": {"this_property": ["Our DFT code, r²SCAN single point (20 atoms, 32 k-points): 15 s on 4 vCPUs (AMD EPYC).", "Our DFT code, HSE06 single point (20 atoms, 16 k-points): 80 s on 16 vCPUs (AMD EPYC).", "Our DFT code, r²SCAN single point with band energies (20 atoms, 54 k-points, bands at 4 k-points): 22 s on 4 vCPUs (AMD EPYC).", "Our DFT code, r²SCAN DFPT Γ-point phonons, permittivity and Born charges with their ground state (20 atoms, 32 k-points, further k-points of its own for the field's response): 48 s on 16 vCPUs (AMD EPYC).", "pydefect, finite-size charge corrections, 19 runs: 2 to 3 s each on 4 vCPUs (AMD EPYC), summing to 46 s.", "Its runs, timed or not, include those on the perfect crystal, and the semilocal search for the defect's structures."]}}